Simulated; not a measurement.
{"formula": "Ba2GeTe2Se2", "space_group": "P2_1/m", "property": "point defect", "of": {"defect": "Se on Te's site", "site": ["Te", "2e", 0.6062, 0.25, 0.3955]}, "method": {"name": "DD-RSH-CAM supercell at one k-point, with the atoms held where r²SCAN+rVV10 left them after a search in PBEsol, and corrected for its size", "program": "VASP 6.6.1, with our DFT code for the band gap and the permittivities, and pydefect 0.10.1 for the correction"}, "notes": ["Charges from +2 to −2 were calculated, in a supercell of 56 atoms whose images lie 12.3 Å apart. There, at one mean-value k-point, away from Γ, VASP relaxed 16 defect structures with PBEsol, and then, with r²SCAN+rVV10, the best at each charge that the defect held. A relaxation stops, often at its first step in the second functional, once it is predicted to gain under 4 meV more in the first or 8 meV in the second, and that gain is counted. One that runs out of steps may have up to 50 meV left. The size correction (after Kumagai and Oba) uses a static permittivity of 11.3 to 14.1 by axis. Of two sites it is on the one that is lowest at a charge of 0, by 0.02 eV in PBEsol. Its other charges were started only there, and on another site its levels may differ.", "An electron that might trap itself beside it wasn't sought. Only the nearest neighbours are listed, so longer bonds may be left out.", "The remaining notes are on the crystal's structure and ground state.", "Without spin–orbit coupling, a narrow gap in r²SCAN+rVV10 of a compound of Sb, Te, Hg or Tl can be too wide as well as too narrow.", "With spin–orbit coupling a gap in r²SCAN+rVV10 is usually too narrow, so it needn't be nearer the real one than the gap without."], "values": {"host_band_gap_eV": 1.93, "stable_charges": [0], "transition_levels": []}, "structure": {"cell": {"a": 7.429, "b": 7.211, "c": 9.296, "beta": 108.36}, "sites": [["Ba", "2e", 0.219, 0.25, 0.0546], ["Ba", "2e", 0.2292, 0.25, 0.5568], ["Ge", "2e", 0.7856, 0.25, 0.1989], ["Te", "2e", 0.6062, 0.25, 0.3955], ["Te", "2e", 0.6144, 0.25, 0.9112], ["Se", "4f", 0.0039, 0.0041, 0.7458]], "relaxed_in": "r²SCAN+rVV10", "starting_structure": "a calculated one from the Materials Project"}, "ground_state": {"method": "r²SCAN+rVV10", "program": "our DFT code", "energy_above_hull_meV_per_atom": 0, "magnetic_order": "none"}, "notes_on_the_results": {"notes": ["VASP then ran DD-RSH-CAM on two of the defect's structures and on the perfect cell, with the atoms held. Those are the states that were stable in r²SCAN or might become so, and the hybrid hasn't tested any other charge. The valence-band top is the perfect cell's highest level, moved by r²SCAN's step from its k-point to the true top, and the gap of 1.9 eV is DD-RSH-CAM's by our DFT code. These values leave out spin–orbit coupling, which narrows the ground state's gap by 0.11 eV. DD-RSH-CAM's share of exact exchange falls from 100% at short range to 16% at long range, which is the inverse of the crystal's electronic permittivity, and is half way between at 0.4 Å.", "The defect is neutral at every Fermi level, with no level found in the gap. No positive state was found to be stable in the gap. No negative state was found to be stable in the gap (though the crossing (0/−2) lies only 0.10 eV inside the conduction band).", "Counting from the valence-band top, the study from r²SCAN+rVV10's energies, in HSE06's gap of 1.6 eV, has no level in the gap.", "At a charge of 0, it has 1 Ge at 2.36 Å and 2 Ba at 3.33 to 3.55 Å, where Te had 1 Ge at 2.58 Å and 2 Ba at 3.56 Å."], "on_the_method": {"known_error": "This sort of defect wasn't checked systematically, but donors' levels deeper than 0.1 eV were 0.4 eV from measured ones on average, and anion vacancies' 0.2 eV."}}, "run_times": {"this_property": ["Our DFT code, r²SCAN DFPT permittivity and Born charges with their ground state (14 atoms, 60 k-points, further k-points of its own for the field's response): 3.7 min on 16 vCPUs (AMD EPYC).", "Our DFT code, RPA@r²SCAN dielectric matrix at one q-point with its ground state (14 atoms, 2 k-points, 1,972 empty bands, 150 eV screening cutoff): 1.8 min on 16 vCPUs (AMD EPYC).", "Our DFT code, DD-RSH-CAM single point (14 atoms, 36 k-points): 2.9 min on 32 vCPUs (AMD EPYC).", "Our DFT code, DD-RSH-CAM's screened stand-in single point with band energies (14 atoms, 36 k-points, bands at 3 k-points): 3.7 min on 32 vCPUs (AMD EPYC).", "Our DFT code, r²SCAN single point (14 atoms, 24 k-points): 16 s on 4 vCPUs (AMD EPYC).", "Our DFT code, r²SCAN single point (14 atoms, 90 k-points): 15 s on 16 vCPUs (AMD EPYC).", "Our DFT code, r²SCAN single point with band energies (14 atoms, 24 k-points, bands at 75 k-points): 16 s on 16 vCPUs (AMD EPYC).", "Our DFT code, r²SCAN single point with band energies (14 atoms, 24 k-points, bands at 22 k-points): 26 s on 4 vCPUs (AMD EPYC).", "Our DFT code, HSE06 single point with band energies (14 atoms, 36 k-points, bands at 3 k-points): 3.2 min on 32 vCPUs (AMD EPYC).", "Our DFT code, r²SCAN single point with band energies (14 atoms, 40 k-points, bands at 4 k-points): 19 s on 4 vCPUs (AMD EPYC).", "Our DFT code, r²SCAN DFPT Γ-point phonons, permittivity and Born charges with their ground state (14 atoms, 60 k-points, further k-points of its own for the field's response): 3.7 min on 16 vCPUs (AMD EPYC).", "pydefect, finite-size charge corrections, 18 runs: 2 to 3 s each on 4 vCPUs, summing to 41 s.", "Its runs, timed or not, include those on the perfect crystal, and the semilocal search for the defect's structures."]}}